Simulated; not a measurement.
{"formula": "CaPt5Ga2", "space_group": "Immm", "property": "optical response and colour of a metal", "method": {"name": "r²SCAN", "program": "dft", "known_error": "In our tests on 21 metals, its reflectance near 633 nm missed the measured one by 4 percentage points in the median, but by 19 to 28 in copper, TiN and AuAl₂, and in an earlier test by 38 in VN."}, "notes": ["The spectrum is that of independent particles, without local fields or spin–orbit coupling. The free electrons' damping isn't calculated, but taken as 0.1 eV. The transitions between bands are smeared by 0.1 eV, and their lifetimes, which would smooth peaks and dips, are left out.", "A reflectance is a flat surface's at normal incidence, and the colour is that of its mirror reflection in daylight. They and ε are means over polarisations. The film is free-standing and has that mean ε, and the sunlight is AM1.5G. The sphere is far smaller than the wavelength, and a value for a range is a mean over photon energy.", "The lowest plasmon is taken as the first energy at which ε₁ rises through zero with an ε₂ under 2, or under 5 if that zero is sharp."], "values": {"unscreened_plasma_energy_of_free_electrons_eV": 4.76, "least_unscreened_plasma_energy_over_polarisations_eV": 3.57, "polarisation_of_plasmon_and_onset": "along b", "lowest_plasmon_eV": null, "interband_onset_eV": null, "reflectance_percent": {"450 nm": 61, "550 nm": 58, "633 nm": 57, "650 nm": 56}, "permittivity_at_633_nm": {"ε1": 1.3, "ε2": 25}, "interband_ε2": {"0.5 eV": 39, "0.75 eV": 32, "1 eV": 30, "1.25 eV": 24, "1.5 eV": 24, "2 eV": 25, "3 eV": 13, "5 eV": 5.2}, "colour_CIELAB": {"L*": 81, "a*": 0, "b*": -2, "C*": 2}, "sunlight_absorbed_by_an_opaque_piece_percent": 40, "daylight_through_a_10_nm_film_percent": 18, "width_of_hyperbolic_range_eV": 0.0, "absorption_of_a_small_sphere_in_water_um2_per_um3": {"400 to 700 nm": 14, "700 to 1350 nm": 5.4}, "mean_interband_ε2_from_800_to_2500_nm": 29}, "structure": {"cell": {"a": 3.87, "b": 7.168, "c": 9.957}, "sites": [["Ca", "2a", 0, 0, 0], ["Pt", "2d", 0.5, 0, 0.5], ["Pt", "8l", 0, 0.1975, 0.3565], ["Ga", "4j", 0.5, 0, 0.252]], "relaxed_in": "r²SCAN", "starting_structure": "a calculated one from the Alexandria database"}, "ground_state": {"method": "r²SCAN", "program": "dft", "energy_above_hull_meV_per_atom": 37, "magnetic_order": "none"}, "notes_on_the_results": {"notes": ["The free electrons' plasma energy is 4.76 eV (4.9 along a, 5.6 along b and 3.6 along c). The plasmon is given for light polarised along b, where the crystal conducts best. That polarisation's ε₁ first rises through zero at 1.31 eV, but with an ε₂ of 19 that is too damped to count as a plasmon. That polarisation has no plasmon up to 24 eV.", "For light polarised along b, the ε₂ of the transitions between bands is already over 1 at 0.3 eV, the lowest energy that is looked at, so no onset is given.", "At 633 nm, by axis, ε is −0.59 + 25i along a, 3.9 + 29i along b and 0.63 + 22i along c. Depending on the polarisation, it reflects 57% along a, 58% along b and 55% along c, a contrast of 3 points.", "The absorption of a small sphere of it in water has no strong, clear peak between 0.5 and 5 eV, but rises to 73 μm² per μm³ by 5 eV. The sphere's plasmon needs ε₁ near −3.5 and a small ε₂.", "From 4.79 eV to 5.60 eV, ε₁ is negative for one polarisation and positive for another, and that is the widest of several such stretches. But to count as hyperbolic it has to be larger in size than ε₂ in both, and no such range is 0.05 eV wide. Within that stretch it comes nearest at 5.04 eV, where ε is −0.58 + 4.7i along a, 0.61 + 5.9i along b and −0.33 + 5.2i along c."]}, "run_times": {"this_property": ["r²SCAN single point with independent-particle optics (8 atoms, 540 k-points, 270-point k-mesh for the optics, 136 bands, k·p interpolation between the k-points): 2.0 min on 4 vCPUs (AMD EPYC)."]}}